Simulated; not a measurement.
{"formula": "Mn23B6", "space_group": "Fm-3m", "property": "magnetic ground state among collinear orders", "method": {"name": "r²SCAN", "program": "dft", "known_error": "On metals of V to Ni other than oxides and halides in our tests, it told rightly whether a magnet has a net moment or is an antiferromagnet in 82 of 96, made strong magnets' net moments 14% too large on average, and gave moments to 13 of 22 that have no magnetic order. Its competing phases and elements may have used any of our builds. Put on one zero, their energies agreed within 0.13 meV per atom in nine of ten, but about one magnetic run in fifty ended in another state."}, "notes": ["The moments are spins alone, and a site's is that within a sphere whose radius is about 0.4 of its atom's shortest bond.", "A label such as Mn1 counts that element's sites, in the structure's order.", "Moments that are too large can reverse the polarisation's sign, as they do in iron.", "In our tests r²SCAN made most magnetic metals' net moments too large, a few by over half. A weak moment can be several times too large, and even a large one may not be real.", "r²SCAN's large moments on Mn made several metals' volumes over 5% too large in our tests."], "caution": "Some of these results are doubtful; see the notes after them.", "structure": {"cell": {"a": 10.929}, "sites": [["Mn", "4a", 0, 0, 0], ["Mn", "8c", 0.25, 0.25, 0.25], ["Mn", "32f", 0.382, 0.382, 0.382], ["Mn", "48h", 0, 0.171, 0.171], ["B", "24e", 0.2803, 0, 0]], "relaxed_in": "r²SCAN", "starting_structure": "a calculated one from the Alexandria database"}, "values": {"magnetic_order": "ferrimagnetic", "kind_of_order_is_decided_in_this_method": false, "net_moment_μB_per_formula_unit": 6.65, "magnetisation_T": 0.24, "site_moments_μB": {"Mn1": -3.38, "Mn2": -3.58, "Mn3": {"from": 1.8, "to": 2.46}, "Mn4": {"from": -3.18, "to": 2.98}, "B": [-0.1, -0.14, -0.18]}, "spin_polarisation_at_fermi_level_percent": -35, "list_of_orders": [{"order": "the ground state's order (spins opposed in all of the Mn4–Mn4 pairs at 2.41 Å, all of the Mn2–Mn3 pairs at 2.49 Å, none of the Mn3–Mn3 pairs at 2.57 Å, half of the Mn1–Mn4 pairs at 2.64 Å and all of the Mn1–Mn3 pairs at 4.53 Å)", "energy_meV_per_magnetic_atom": -278}, {"order": "spins opposed in all of the Mn4–Mn4 pairs at 2.41 Å, all of the Mn2–Mn3 pairs at 2.49 Å, none of the Mn3–Mn3 pairs at 2.57 Å, half of the Mn1–Mn4 pairs at 2.64 Å and none of the Mn1–Mn3 pairs at 4.53 Å", "energy_meV_per_magnetic_atom": -274}, {"order": "spins opposed in all of the Mn4–Mn4 pairs at 2.41 Å, all of the Mn2–Mn3 pairs at 2.49 Å, all of the Mn3–Mn3 pairs at 2.57 Å, half of the Mn1–Mn4 pairs at 2.64 Å and half of the Mn1–Mn3 pairs at 4.53 Å", "energy_meV_per_magnetic_atom": -269}, {"order": "parallel spins", "energy_meV_per_magnetic_atom": 0}]}, "ground_state": {"method": "r²SCAN", "program": "dft", "energy_above_hull_meV_per_atom": 41}, "notes_on_the_results": {"notes": ["By their coarse meshes of k-points, the list's energies can be several meV off.", "The polarisation is averaged over about 0.1 eV, and is negative since it favours the minority spin.", "The magnetic order is undecided, since the lowest states are too close to rank with confidence. One of them has a net moment of 7.3 μB per formula unit, and the values are for another. Spins are opposed in all of the Mn4–Mn4 pairs at 2.44 Å and in all of the Mn2–Mn3 pairs at 2.50 Å.", "This is the lowest state found from 97 collinear starts. The list's distances and energies, per Mn, are from rougher runs with fewer k-points, on one structure close to the final one. With the two compared states relaxed and with the full k-points, this state lies 121 meV per Mn below the state that parallel spins led to. Some spins of a parallel start turned over by themselves, so there is no relaxed parallel state to compare with. The list leaves out further states, from −177 up.", "By our own fit to the orders' energies, the couplings compete. So a non-collinear order, which this search leaves out, is likely to be lower.", "In its magnetic order, a distortion strains the crystal by up to 0.8% and shifts atoms by up to 0.07 Å, which is averaged out in the structure that is given."]}}